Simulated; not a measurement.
{"what": "Modifying a surface, as before an etch: added Br, on bare Al(111)", "coverage": "12 Br atoms in the cell, which is 14.5 per nm², or 1 for each (1×1) cell of the unreconstructed face", "series": "The coverage changes, through 1, 3, 4, 6, 9 and 12 in the cell.", "method": "Plane-wave PAW DFT in our DFT code, with a smooth cutoff centred on 570 eV, a shifted 4×4 mesh, a dipole correction, and Gaussian smearing of 0.2 eV, extrapolated to zero. Slabs and gases were relaxed in r²SCAN+rVV10. RPBE and rev-vdW-DF2 are single points on the r²SCAN+rVV10 structures and lattice, and of those only rev-vdW-DF2 has dispersion. The cell keeps the untreated lattice, so a modified layer can be strained. Energies have no zero-point, thermal or spin–orbit terms, and none is a barrier. Each slab's energy had a search for lower electronic states, spin-polarised ones included. Each gas is the lowest of a few shapes, in each functional's own lowest spin, which needn't be the measured ground state.", "starting_surface": "Al₆₀, over 82.7 Å². The slab was cut from the bulk crystal, with 5 atomic layers. The lowest 2 are held at the bulk's places.", "search": "Basin hopping with short anneals, on the learned potentials PET-MAD-XS and PET-MAD-S (1.6), which have no spin, tried 19,221 structures, with the added atoms on the surface, in its bonds and beneath it. From the lowest, 200 more were tried on another learned potential. In at least one round the lowest there didn't count, as part of its layer had come off or stood too high. The lowest structures at a lower coverage (repeated at other sites) and with other added elements were also tried here, first on a learned potential. The surface's own atoms could move, but none was added or lost. A structure didn't count if a molecule had come off, if two like added atoms had bonded, if one lay among the held atoms, or if it stood over 6 Å above the starting top. As that limit had refused lower structures here, a last search of 2,950 more, and then on the other potential, allowed 9 Å. DFT calculated 19 of them and relaxed 11, with PET-MAD-S choosing the optimiser's steps. DFT ranked them without spin, apart from the few that had a search for lower states. The lowest in this cell needn't be the real surface's form, nor one that it can reach.", "known_errors": "This kind's check against measurements passed for structures, and missed for energies and levels. In r²SCAN+rVV10, 25 bond lengths of adatoms on metals, Si and Ge were off by a mean 1.3% (0.03 Å), and the commonest site was right in all 30 layers, though for I on Ni(100) the lowest structure was a rebuilt one, and not the measured overlayer. It overbound H, O, Cl and I on metals by a mean 12% of the bond to the free atom (0.41 eV in 14 cases, against a mark of 8%), and by 28% in the four with a halogen. On those 14, rev-vdW-DF2 erred by 12% and RPBE by 5%. They take the lowest calculated coverage, which can be below the measured one. In r²SCAN+rVV10, eight changes of a work function, ionisation energy or electron affinity were off by a mean 38% (0.51 eV, against a mark of 25%), and 11 of 12 measured signs were right. The largest error was 87% (2.6 eV), for O on diamond, where the search found a rebuilt layer that the real surface needn't have. Against nine measured enthalpies of reactions among main-group gases, the bare electronic energies were off by a mean 2% (0.16 eV) in r²SCAN+rVV10, 8% in RPBE, 5% in rev-vdW-DF2 and 2% in HSE06. Against four of tungsten's fluorides, which also lack spin–orbit coupling, r²SCAN+rVV10 overbound by a mean 7% (0.9 eV). Removal energies haven't been checked against measurements, and aren't etch rates. They can jump by several eV between coverages, with how well the hole heals. Of about 1,600 whose remaining atoms another calculation also reached, a fifth were over 10% lower with the rest in its lowest known form. RPBE's removal energies can be far below the others'. In one test each on Si, TiN and HfO₂, relaxing the slabs in RPBE at its own volume raised them by 1, 5 and 19% (up to 0.65 eV), which closed under a fifth of that difference. A second search, twice as hard and from another seed, ended over 0.05 eV a cell above or below the first in 3 of 78 plain overlayers, and in 33 of 76 rebuilt layers. Those 33 differed by a median 3% of the mean reaction energy (0.04 eV), and four by over 10%. On the same structures and one k-point, VASP differed from our DFT code by a mean 0.7% in both 173 reaction energies (0.01 eV) and 100 removal energies (0.03 eV). Lower structures can still have been missed. A rebuilt layer's shift of levels depends on the structure that its search ended in, which all the methods share. In 76 such layers a second search moved it by a mean 22% (0.24 eV) in r²SCAN+rVV10, and by up to 2 eV, with a change of sign. It moved 78 plain overlayers' shifts by a mean 4%, and seven of those by 0.05 to 0.5 eV.", "lowest_structure_in_r²SCAN+rVV10": "Back bonds broken in the cell: 24. Added atoms that lie beneath a neighbour: 4. Atoms other than H, N, O, S and halogens that lie over 1.2 Å from the starting places that they best match: 3 Al (up to 6.5 Å; 3 lifted by over 1.5 Å, and at most 5.7).", "reaction_energies_eV (negative is downhill)": [{"reaction": "1/2 Br₂(g) → Br(surface)", "mean_from_the_starting_surface": {"r²SCAN+rVV10": -1.89, "RPBE": -1.41, "rev-vdW-DF2": -1.75}, "methods_on_its_sign": "they agree", "mean_from_9_to_12_in_the_cell": {"r²SCAN+rVV10": -1.82, "RPBE": -1.45, "rev-vdW-DF2": -1.63}}, {"reaction": "Br(g) → Br(surface)", "mean_from_the_starting_surface": {"r²SCAN+rVV10": -3.06, "RPBE": -2.52, "rev-vdW-DF2": -2.99}, "methods_on_its_sign": "they agree"}, {"reaction": "HBr(g) → Br(surface) + 1/2 H₂(g)", "mean_from_the_starting_surface": {"r²SCAN+rVV10": -1.37, "RPBE": -0.93, "rev-vdW-DF2": -1.3}, "methods_on_its_sign": "they agree"}], "taking_off_an_atom": {"about": "The energy to take one atom of the surface into the gas, alone or with ligands from within 5 Å. PET-MAD-S ranked up to 12 unlike atoms that have enough within that reach, mostly with only their own and the nearest others, and DFT relaxed what the easiest of those left behind. That had no further search, so each value is an upper bound on its reaction's energy in this cell. A lone atom was taken from a modified site. Bonds and moves are net changes, since a like atom can drop into the hole. Only these products were tried.", "from_this_surface": [{"leaves_as": "AlBr₃(g)", "its_unpaired_electrons_in_r²SCAN+rVV10": 0, "energy_eV": {"r²SCAN+rVV10": 1.09, "RPBE": -0.2, "rev-vdW-DF2": 0.95}, "methods_on_the_sign": "they disagree, though the two with dispersion agree", "bonds_cut": {"Al–Br": 1}, "its_ligands": "It had 3 of its 3 ligands already.", "atoms_tried": 3, "largest_move_of_the_rest_Å": 2.51}, {"leaves_as": "AlBr(g)", "its_unpaired_electrons_in_r²SCAN+rVV10": 0, "energy_eV": {"r²SCAN+rVV10": 2.5, "RPBE": 2.04, "rev-vdW-DF2": 2.02}, "methods_on_the_sign": "they agree", "bonds_cut": {"Al–Br": 3}, "net_bonds_gained_by_the_rest": {"Al–Br": 2}, "its_ligands": "It had 1 of its 1 ligand already.", "atoms_tried": 3, "largest_move_of_the_rest_Å": 2.13}], "from_the_starting_surface": [{"leaves_as": "Al(g)", "its_unpaired_electrons_in_r²SCAN+rVV10": 1, "energy_eV": {"r²SCAN+rVV10": 4.39, "RPBE": 3.73, "rev-vdW-DF2": 3.83}, "methods_on_the_sign": "they agree", "bonds_cut": {"Al–Al": 9}, "atoms_tried": 1, "largest_move_of_the_rest_Å": 0.04}]}, "the_modified_layer": {"about": "All in r²SCAN+rVV10, as means over each group. For the surface's own atoms, two numbers are the values before and after the modification. Bonds are judged by distance. A back bond joins two of the starting surface's atoms, other than H and terminal groups, and counts as broken once it's 25% longer or another atom has gone into it. ICOHP (more negative for a stronger covalent bond, and not a bond energy) and the bond order ICOBI come from our DFT code's own, still provisional projection, and compare only between bonds of the same elements. Bader's charges are left out where their basins are in doubt. Löwdin's depend on the projection, and show only trends.", "added_atoms": [{"atoms": "5 Br, bonded to 1 Al", "height_over_those_Å": 0.89, "Bader_charge_e": -0.78, "Löwdin_charge_e": -0.23, "Br–Al": {"length_Å": 2.263, "range_Å": [2.23, 2.32], "ICOHP_eV": -6.5, "ICOBI": 0.92}}, {"atoms": "3 Br, bonded to 2 Al", "height_over_those_Å": 1.4, "Bader_charge_e": -0.81, "Löwdin_charge_e": -0.06, "Br–Al": {"length_Å": 2.464, "range_Å": [2.37, 2.62], "ICOHP_eV": -4.24, "ICOBI": 0.58}}, {"atoms": "2 Br, bonded to 2 Al, with at least one of those over 0.6 Å above it", "height_over_those_Å": 0.77, "Bader_charge_e": -0.82, "Löwdin_charge_e": -0.06, "Br–Al": {"length_Å": 2.493, "range_Å": [2.33, 2.67], "ICOHP_eV": -4.15, "ICOBI": 0.57}}, {"atoms": "2 Br, bonded to 1 Al, with at least one of those over 0.6 Å above it", "height_over_those_Å": -2.12, "Bader_charge_e": -0.8, "Löwdin_charge_e": -0.25, "Br–Al": {"length_Å": 2.272, "ICOHP_eV": -6.34, "ICOBI": 0.88}}], "lowest_and_highest_added_atom_over_the_starting_top_Å": [1.66, 7.0], "mean_distance_to_the_nearest_like_added_atom_Å": {"Br": 3.69}, "the_surface's_atoms": [{"atoms": "5 Al, bonded to 1 Br of the added atoms", "rise_Å": -0.04, "Bader_charge_e": [0.01, 0.46], "change_of_Löwdin_charge_e": 0.11, "back_bonds_an_atom": {"before": 9.0, "kept": 7.4, "broken": 1.6}, "kept_back_bonds": {"to": "Al", "length_Å": [2.836, 2.819], "ICOHP_eV": [-1.91, -2.04], "ICOBI": [0.297, 0.316]}}, {"atoms": "3 lifted Al, bonded to 4 Br of the added atoms", "rise_Å": 4.96, "Bader_charge_e": [0.01, 2.37], "change_of_Löwdin_charge_e": 0.64, "back_bonds_an_atom": {"before": 9.0, "kept": 0.0, "broken": 9.0}}], "broken_back_bonds_in_the_cell": 24}, "levels_eV": {"work_function_before_and_after": {"r²SCAN+rVV10": [4.19, 5.38], "RPBE": [4.02, 5.22], "rev-vdW-DF2": [4.24, 5.43]}, "its_change": {"r²SCAN+rVV10": 1.19, "RPBE": 1.2, "rev-vdW-DF2": 1.19}}, "other_structures": {"others_that_r²SCAN+rVV10_relaxed_to_within_0.01_to_0.2_eV_a_cell": 1, "some_with_other_sites_or_bonds (which needn't be the next lowest)": [{"r²SCAN+rVV10_energy_above_this_one_eV_a_cell": 0.85, "added_atoms": "6 Br bonded to 2 Al, with at least one of those over 0.6 Å above it; 5 Br bonded to 1 Al; 1 Br bonded to 1 Al, with at least one of those over 0.6 Å above it. Broken bonds of the surface's own: 26."}, {"r²SCAN+rVV10_energy_above_this_one_eV_a_cell": 0.88, "added_atoms": "6 Br bonded to 1 Al; 3 Br bonded to 2 Al, with at least one of those over 0.6 Å above it; 2 Br bonded to 2 Al; 1 Br bonded to 1 Al, with at least one of those over 0.6 Å above it. Broken bonds of the surface's own: 21."}]}, "structure": {"about": "Relaxed in r²SCAN+rVV10, in Cartesian Å, and without its 36 deepest atoms.", "cell": [[9.77, 0.0, 0.0], [-4.885, 8.461, 0.0], [0.0, 0.0, 29.0]], "added": ["Br 4.07 4.06 18.30", "Br 4.84 0.17 18.30", "Br -2.81 6.22 18.14", "Br 0.69 5.21 17.05", "Br 7.41 2.65 17.01", "Br 2.45 2.64 14.90", "Br 5.40 5.14 14.87", "Br -1.38 7.55 14.82", "Br -0.96 3.85 13.92", "Br 2.02 6.28 13.71", "Br 5.93 1.52 13.12", "Br 0.01 0.07 12.95"], "others": ["Al -0.92 7.07 16.98", "Al 5.87 4.31 16.95", "Al 1.11 4.43 14.84", "Al 1.65 0.01 11.31", "Al -0.84 4.18 11.28", "Al 4.08 1.38 11.26", "Al 1.57 5.54 11.23", "Al 6.49 2.93 11.19", "Al 6.50 5.64 11.17", "Al -0.86 6.97 11.17", "Al 1.71 2.80 11.14", "Al 4.04 4.26 11.11", "Al 5.72 1.40 9.00", "Al -1.59 2.77 8.99", "Al 0.85 7.07 8.99", "Al 5.67 7.07 8.98", "Al 0.81 1.39 8.98", "Al 3.25 5.69 8.96", "Al 3.26 8.46 8.90", "Al -1.61 8.45 8.89", "Al -1.63 5.61 8.87", "Al 0.80 4.22 8.86", "Al 3.26 2.82 8.85", "Al 5.69 4.25 8.84"]}, "run_times": ["r²SCAN+rVV10 relaxation of the starting surface in our DFT code, with other functionals' single points (60 atoms): 284 s on 16 vCPUs (AMD EPYC).", "r²SCAN+rVV10 relaxations of a gas in our DFT code, with other functionals' single points, 7 runs (1 to 4 atoms): 29 to 1,029 s each on 8 vCPUs (AMD EPYC, AMD EPYC 9755).", "relaxations with the treatment undone, on the learned potential PET-MAD-S (1.6): 12 s on 32 vCPUs (Intel Xeon 6975P-C).", "r²SCAN+rVV10 relaxations of the surfaces that products leave behind, in our DFT code, with other functionals' single points, 2 runs (59 to 68 atoms): 225 to 1,133 s each on 32 vCPUs (AMD EPYC 9755, Intel Xeon).", "basin hopping on the learned potentials PET-MAD-XS and PET-MAD-S (1.6), 3 runs (72 atoms): 1,138 to 1,418 s each on 16 vCPUs (AMD EPYC, Intel Xeon).", "random changes to structures, with no calculation, 3 runs: 5 to 9 s each on 4 vCPUs (AMD EPYC).", "relaxations with a learned potential, and not DFT, 7 runs (72 atoms): 1 to 37 s each on one shared H100.", "r²SCAN+rVV10 relaxations of a coverage's candidates in our DFT code, with other functionals' single points, 2 runs (72 atoms): 570 to 759 s each on 32 vCPUs (AMD EPYC)."]}